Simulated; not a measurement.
{"formula": "Fe11Si", "space_group": "Cmmm", "property": "surface energy and work function", "of": {"face": "(0 1 0)", "terminations": ["Fe3Si, with 4 Fe at 2.01 Å beneath it as cut", "4 Fe, with 4 Fe at 2.03 Å beneath it as cut"]}, "method": {"name": "r²SCAN on a slab", "program": "dft", "known_error": "In our r²SCAN tests on four faces of Fe and Ni, work functions were 0.25 to 1.0 eV too low, and Fe's mean surface energy matched measurement; other magnets' are untested."}, "notes": ["The slab was started in the crystal's magnetic order, and no other was tried at the face.", "The surface stress is rough: in our test on one face of a metal, it went from 0.8 to 1.9 N/m with the mesh and the thickness.", "The moments are sizes, for each element's outermost atoms, however deep those lie. Each is within a sphere whose radius is about 0.4 of its atom's shortest bond, so a change in that bond at the face changes the value by that alone.", "The cut breaks 52.3 Fe–Fe (2.45 to 2.85 Å) and 17.4 Fe–Si (2.47 to 2.83 Å) bonds per nm², for the two new faces together.", "The slab's two sides differ, so its energy and stress are their means, and any pair of numbers is in the order of the terminations.", "The slab is bare and stoichiometric. A learned potential (PET-OMat) chose its cut and starting positions, from which r²SCAN relaxed it, with its middle held. A reconstruction may have been missed, and no other thickness was tried.", "The remaining notes are on the crystal's structure and ground state.", "r²SCAN puts the magnetic metals Cr, Fe and Co too low in energy beside many of their compounds, so one that has been made can seem unstable, most of all where that element is among its competing phases.", "r²SCAN can give a metal moments that are too large, or that the real one lacks, and can choose the wrong order."], "values": {"mean_surface_energy_J_per_m2": 2.37, "work_function_eV": [4.58, 4.91], "mean_tensile_surface_stress_averaged_over_directions_N_per_m": 1.6, "outer_atoms_move_out_from_slab_middle_A": [{"Fe": -0.01, "Si": -0.04}, {"Fe": -0.03}], "moment_within_spheres_of_topmost_atoms_μB": [{"Fe": 2.83}, {"Fe": 2.93}], "their_moment_within_spheres_in_the_crystal_μB": [{"Fe": 2.61}, {"Fe": 2.72}]}, "structure": {"cell": {"a": 4.028, "b": 12.113, "c": 5.697}, "sites": [["Fe", "2a", 0, 0, 0], ["Fe", "4i", 0, 0.3336, 0], ["Fe", "4j", 0, 0.336, 0.5], ["Fe", "4l", 0, 0.5, 0.2474], ["Fe", "8n", 0, 0.167, 0.2514], ["Si", "2d", 0, 0, 0.5]], "relaxed_in": "r²SCAN", "starting_structure": "a guess, made by putting other elements into another crystal's structure, and relaxing or resizing it with learned potentials", "slab": {"atoms": 24, "thickness_A": 12.1, "surface_cell": {"a": 4.03, "b": 5.7, "gamma": 90.0}}}, "ground_state": {"method": "r²SCAN", "program": "dft", "energy_above_hull_meV_per_atom": 2, "magnetic_order": "ferromagnetic"}, "run_times": {"this_property": ["The learned potential PET-OMat, first guess at the structure, which DFT may not use (12 atoms): 11 s on 4 vCPUs (AMD EPYC).", "The learned potential PET-OMat, screening and relaxations of candidate slabs, 3 runs (at most 96 atoms): from 22 s (1 face) to 4.1 min (13 faces) on 16 vCPUs (AMD EPYC), summing to 5.4 min.", "r²SCAN relaxation in a fixed cell, 3 runs (spin-polarised, cell with vacuum): from 68 s (24 atoms, 81 k-points, 5 steps) to 2.3 min (72 atoms, 21 k-points, 5 steps) on 16 vCPUs (AMD EPYC), summing to 4.7 min.", "r²SCAN single point, 6 runs (spin-polarised): from 51 s (12 atoms, 2,352 k-points) to 3.2 min (72 atoms, 50 k-points, cell with vacuum) on 16 vCPUs (AMD EPYC), summing to 11 min.", "Together these used 5.6 vCPU-hours.", "These runs were for 3 cuts of its faces together."]}}